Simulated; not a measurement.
{"formula": "MgHfZr2N4", "space_group": "P2/m", "property": "relaxed structure and formation energy", "method": {"name": "r²SCAN", "program": "dft", "known_error": "On compounds other than oxides and halides in our tests, it missed measured formation enthalpies by 0.06 eV per atom and volumes by 1.6% on average. Its competing phases and elements may have used any of our builds. Put on one zero, their energies agreed within 0.13 meV per atom in nine of ten, but about one magnetic run in fifty ended in another state."}, "notes": ["A learned potential took the relaxation's first steps, and DFT finished it. No distortion of lower symmetry was looked for, except any that an order of spins or orbitals brings, so the crystal may be unstable against one.", "The values with spin–orbit coupling rest on a further run, with no atom moved. All the others leave it out.", "The hull is built from a list of measured and predicted phases of these elements, in the same method. Most of those were relaxed by a learned potential and then loosely by DFT, which in a few left the potential's cell as it was.", "In our tests the cohesive energies of 22 transition metals missed by 0.4 eV per atom on average, and a compound carries its elements' errors in proportion.", "The states at the Fermi level are averaged over about 0.1 eV.", "A label such as Zr1 counts that element's sites, in the structure's order.", "The formation energy is relative to hcp Mg, hcp Hf, ω-Zr (lower in r²SCAN than its usual form) and N₂ molecules.", "Our list of phases has no other structure of this formula, so none was compared."], "structure": {"cell": {"a": 5.523, "b": 3.203, "c": 5.549, "beta": 109.34}, "sites": [["Mg", "1a", 0, 0, 0], ["Hf", "1e", 0.5, 0.5, 0], ["Zr", "1f", 0, 0.5, 0.5], ["Zr", "1g", 0.5, 0, 0.5], ["N", "2m", 0.2531, 0, 0.7579], ["N", "2n", 0.2535, 0.5, 0.2489]], "relaxed_in": "r²SCAN", "before_relaxation": {"source": "a calculated one from the Alexandria database", "space_group": "P2/m", "cell": {"a": 5.552, "b": 3.216, "c": 5.589, "beta": 109.29}, "sites": [["Mg", "1a", 0, 0, 0], ["Hf", "1e", 0.5, 0.5, 0], ["Zr", "1f", 0, 0.5, 0.5], ["Zr", "1g", 0.5, 0, 0.5], ["N", "2m", 0.2548, 0, 0.7597], ["N", "2n", 0.2528, 0.5, 0.2465]]}}, "values": {"formation_energy_eV_per_atom": -1.784, "energy_above_hull_meV_per_atom": 35, "cohesive_energy_eV_per_atom": 6.61, "band_gap_eV": 0.0, "states_at_fermi_level_per_eV_per_atom": 0.22, "unenhanced_sommerfeld_coefficient_mJ_per_K2_per_mol_of_atoms": 0.52, "density_g_per_cm3": 7.91, "volume_Å3_per_atom": 11.58, "magnetic_order": "none", "formation_energy_with_spin_orbit_eV_per_atom": -1.783, "band_gap_with_spin_orbit_eV": 0.0, "states_at_fermi_level_with_spin_orbit_per_eV_per_atom": 0.22, "dimensions_of_bonding": 3, "is_polar": false, "nearest_neighbours_Å": {"Hf–N": 2.24, "Mg–N": 2.24, "Zr–N": 2.26}, "neighbours": {"Mg": "6 N (2 at 2.24 and 4 at 2.27 Å) [MgN₆ octahedron]", "Hf": "6 N at 2.24 Å, 4 Mg at 3.19 Å, 6 Zr at 3.20 Å and 2 Hf at 3.20 Å [HfN₆ octahedron]", "Zr1": "6 N (2 at 2.28 and 4 at 2.29 Å), 6 Zr (4 at 3.19 and 2 at 3.20 Å), 2 Hf at 3.20 Å and 4 Mg at 3.20 Å [ZrN₆ octahedron]", "Zr2": "6 N (4 at 2.26 and 2 at 2.28 Å), 6 Zr (4 at 3.19 and 2 at 3.20 Å), 2 Mg at 3.20 Å and 4 Hf at 3.20 Å [ZrN₆ octahedron]", "N1": "1 Mg at 2.24 Å, 2 Hf at 2.24 Å and 3 Zr (1 at 2.28 and 2 at 2.29 Å)", "N2": "1 Hf at 2.24 Å, 3 Zr (2 at 2.26 and 1 at 2.28 Å) and 2 Mg at 2.27 Å"}, "shortest_distances_of_other_pairs_Å": {"Mg–Mg": 3.2}, "lowest_mixture_of_other_formulas": [{"formula": "MgZr3N4", "space_group": "Pm-3m", "share_of_atoms": 0.5, "formation_energy_eV_per_atom": -1.813, "structure_is_from": "our own calculations"}, {"formula": "MgHfN2", "space_group": "I4_1/amd", "share_of_atoms": 0.25, "formation_energy_eV_per_atom": -1.68, "structure_is_by_analogy": true}, {"formula": "HfZrN2", "space_group": "P6_3/mmc", "share_of_atoms": 0.25, "formation_energy_eV_per_atom": -1.97, "structure_is_from": "Alexandria"}], "energy_above_that_mixture_meV_per_atom": 35}, "notes_on_the_results": {"notes": ["Through its 6 N, Mg shares edges with 2 Mg, 4 Hf and 6 Zr, and corners with 6 Zr. Through its 6 N, Hf shares edges with 4 Mg, 2 Hf and 6 Zr, and corners with 6 Zr. Through its 6 N, Zr1 shares edges with 4 Mg, 2 Hf and 6 Zr, and corners with 6 Hf. Through its 6 N, Zr2 shares edges with 2 Mg, 4 Hf and 6 Zr, and corners with 6 Mg.", "No lower state came from starting with parallel spins."]}, "run_times": {"relaxation_and_ground_state": ["The learned potential PET-MAD, first guess at the structure, which DFT may not use (8 atoms): 16 s on 4 vCPUs (AMD EPYC).", "r²SCAN single point, 4 runs (8 atoms): from 12 s (96 k-points, spin-polarised) to 21 s (336 k-points, spin-polarised, light settings) on 4 vCPUs (Intel Xeon), summing to 65 s.", "r²SCAN single point (8 atoms, 972 k-points): 10 s on 16 vCPUs (AMD EPYC).", "r²SCAN relaxation, 2 runs (8 atoms): 11 s (384 k-points, 5 steps) and 16 s (972 k-points, 4 steps) on 16 vCPUs (AMD EPYC).", "r²SCAN single point with band energies (8 atoms, 432 k-points, bands at 636 k-points): 11 s on 16 vCPUs (AMD EPYC).", "r²SCAN single point with density of states (8 atoms, 250 k-points, 2,000-point k-mesh for the density of states): 8 s on 16 vCPUs (AMD EPYC).", "r²SCAN+SOC single point with density of states (8 atoms, 250 k-points, 2,000-point k-mesh for the density of states): 34 s on 16 vCPUs (AMD EPYC).", "Together these used 29 vCPU-minutes."]}}